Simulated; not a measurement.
{"formula": "LiBa2N", "space_group": "P4_2/nmc", "property": "one free layer's structure and bands, and the energy to peel it off the crystal", "method": {"name": "r²SCAN+rVV10", "program": "dft", "known_error": "Layers with moments or a Hubbard U are all but untested against measurement, and in our tests of r²SCAN+rVV10 on others its exfoliation energies lay within the wide scatter of measurements for three crystals and 35% under the one measurement for a fourth, and of gapless layers only graphene has been compared, whose work function it put 0.3 eV too low."}, "notes": ["The layer's values leave out spin–orbit coupling.", "The free layer keeps the order of spins that it has within the crystal, and no other was tried.", "r²SCAN can give a metal moments that the real one lacks, so the layer's may be false, and so may the bands that it has with them.", "The layer was relaxed with about 14 Å of vacuum between its images, keeping its symmetry, and wasn't tested for distortions or unstable vibrations. Its cell is converged to about 0.3% by its stress, with any steps made between relaxations in fixed cells.", "The space group and the ground state are the bulk crystal's, as are the sizes of the errors in the later notes, though their warnings about the method hold for the layer too.", "The remaining notes are on the crystal's structure and ground state.", "r²SCAN+rVV10 can give a metal moments that are too large, or that the real one lacks, and can choose the wrong order."], "caution": "Some of these results are doubtful; see the notes after them.", "structure": {"free_layer": {"layer_group_in_its_standard_setting": "p-4m2", "cell": {"a": 8.15, "b": 8.15, "gamma": 90.0}, "columns": ["element", "x", "y", "height_Å"], "atoms": [["Li", 0.5, 0.2885, -3.352], ["Li", 0.5, 0.7115, -3.352], ["Li", 0.2885, 0.5, 3.352], ["Li", 0.7115, 0.5, 3.352], ["Ba", 0.2802, 0.0, -1.756], ["Ba", 0.7198, 0.0, -1.756], ["Ba", 0.2633, 0.5, -1.286], ["Ba", 0.7367, 0.5, -1.286], ["Ba", 0.5, 0.2633, 1.286], ["Ba", 0.5, 0.7367, 1.286], ["Ba", 0.0, 0.2802, 1.756], ["Ba", 0.0, 0.7198, 1.756], ["N", 0.5, 0.2446, -1.402], ["N", 0.5, 0.7554, -1.402], ["N", 0.2446, 0.5, 1.402], ["N", 0.7554, 0.5, 1.402]], "relaxed_in": "r²SCAN+rVV10"}, "bulk_crystal": {"origin_choice": 2, "cell": {"a": 8.051, "c": 15.969}, "sites": [["Li", "8g", 0.25, 0.5226, 0.0362], ["Ba", "8g", 0.25, 0.028, 0.641], ["Ba", "8g", 0.25, 0.5164, 0.3346], ["N", "8g", 0.25, 0.0022, 0.1615]], "relaxed_in": "r²SCAN+rVV10", "starting_structure": "a calculated one from the Materials Project"}}, "values": {"exfoliation_energy_meV_per_Å2": 55.2, "exfoliation_energy_meV_per_atom": 223, "exfoliation_energy_from_a_better_stacking_meV_per_Å2": 56.9, "layer_band_gap_eV": 0.0, "layer_states_at_fermi_level_per_eV_per_atom": 0.51, "layer_gap_of_one_spin_eV": 0.46, "layer_work_function_eV": 3.28, "layer_magnetic_order": "ferromagnetic", "layer_net_moment_μB_per_formula_unit": 0.5, "layer_thickness_between_outermost_nuclei_Å": 6.7, "layer_strain_when_freed_percent": 1.2, "layer_spacing_in_the_crystal_Å": 7.98, "shortest_contact_between_layers_Å": 4.05}, "ground_state": {"method": "r²SCAN+rVV10", "program": "dft", "energy_above_hull_meV_per_atom": 37, "magnetic_order": "ferromagnetic", "kind_of_order_is_decided_in_this_method": false}, "notes_on_the_results": {"notes": ["By an estimate from runs of rigid layers, the crystal would gain 1.8 meV/Å² by sliding its layers to another stacking.", "The layer is a half-metal, whose Fermi level lies in the gap of one spin.", "The shortest contact between the crystal's layers is Li–Ba, which may be partly a chemical bond, unlike those in the van der Waals crystals of our tests.", "The remaining notes are on the crystal's structure and ground state.", "The magnetic order is undecided, since a rougher run with opposed spins, which are slight within the atomic spheres, ended near or below parallel spins and wasn't followed up."]}, "run_times": {"this_property": ["r²SCAN+rVV10 single point, 10 runs (spin-polarised): from 24 s (16 atoms, 49 k-points, cell with vacuum) to 10 min (32 atoms, 245 k-points) on 16 vCPUs (AMD EPYC), summing to 70 min.", "r²SCAN+rVV10 relaxation in a fixed cell, 3 runs (16 atoms, 49 k-points, spin-polarised, cell with vacuum): from 34 s (4 steps) to 50 s (6 steps) on 16 vCPUs (AMD EPYC), summing to 2.0 min.", "r²SCAN+rVV10 single point with band energies, 2 runs (16 atoms, 49 k-points, spin-polarised, cell with vacuum): 31 s (bands at 3 k-points) and 60 s (bands at 26 k-points) on 16 vCPUs (AMD EPYC).", "Together these used 20 vCPU-hours."]}}